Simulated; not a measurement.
{"formula": "Ni2PaRuO8", "space_group": "Cmmm", "property": "magnetic ordering temperature, exchange couplings and magnons", "method": {"name": "r²SCAN linear response, with a classical Monte Carlo", "program": "The DFT code and UppASD 6.0.2"}, "notes": ["These values belong to the calculated collinear order, which may well not be the real one, and another order would have others.", "The spins are turned slightly, with all the electrons free to relax, and the energy is mapped on E = −Σ J e·e over pairs of unit vectors, so a positive J favours parallel spins.", "The response leaves out the U with which the crystal was relaxed.", "The model leaves out anisotropy, which can hold a collinear order against a small gain.", "The Curie–Weiss temperature is much rougher than an ordering temperature, and can have the wrong sign where couplings compete.", "A coupling's neighbours are the number of such pairs that an atom of its first site has, on average.", "The values leave out spin–orbit coupling.", "The remaining notes are on the crystal's structure and ground state.", "Few compounds of Pa have been made, so a missing competing phase is likelier than usual.", "The magnetic orders were compared without spin–orbit coupling, which is strong on Ru, and can change which is lowest.", "r²SCAN+U can choose the wrong magnetic order, or give one to a crystal that really has none."], "caution": "Some of these results are doubtful; see the notes after them.", "structure": {"cell": {"a": 6.458, "b": 6.549, "c": 6.459}, "sites": [["Ni", "4k", 0, 0, 0.2648], ["Pa", "2b", 0.5, 0, 0], ["Ru", "2c", 0.5, 0, 0.5], ["O", "4g", 0.1888, 0, 0], ["O", "4h", 0.2147, 0, 0.5], ["O", "8n", 0, 0.302, 0.2815]], "relaxed_in": "r²SCAN+U (U = 2.4 eV on Ni)", "starting_structure": "a calculated one from the Alexandria database"}, "values": {"curie_temperature_K": null, "mean_field_temperature_K": 260, "curie_weiss_temperature_K": -76, "model_keeps_the_order": false, "magnon_bandwidth_meV": null, "mean_spins_with_what_they_induce_μB": {"Ni": 1.84, "Ru": 0.7}, "chief_couplings": [{"pair": "Ni–Ni", "distance_Å": 3.04, "neighbours": 1, "spins": "parallel", "J_meV": 5.8}, {"pair": "Ni–Ni", "distance_Å": 3.42, "neighbours": 1, "spins": "parallel", "J_meV": -0.8}, {"pair": "Ni–Ni", "distance_Å": 5.51, "neighbours": 4, "spins": "parallel", "J_meV": 3.4}, {"pair": "Ni–Ni", "distance_Å": 6.46, "neighbours": 2, "spins": "parallel", "J_meV": 6.9}, {"pair": "Ni–Ni", "distance_Å": 6.46, "neighbours": 2, "spins": "parallel", "J_meV": 0.9}, {"pair": "Ni–Ni", "distance_Å": 7.14, "neighbours": 2, "spins": "parallel", "J_meV": -13.0}, {"pair": "Ni–Ru", "distance_Å": 3.57, "neighbours": 2, "spins": "opposed", "J_meV": -4.5}, {"pair": "Ni–Ru", "distance_Å": 3.61, "neighbours": 2, "spins": "opposed", "J_meV": -16.1}, {"pair": "Ru–Ru", "distance_Å": 6.55, "neighbours": 2, "spins": "parallel", "J_meV": 1.5}]}, "ground_state": {"method": "r²SCAN+U", "program": "dft", "energy_above_hull_meV_per_atom": 82, "magnetic_order": "ferrimagnetic", "kind_of_order_is_decided_in_this_method": false}, "notes_on_the_results": {"notes": ["An oxide or a halide without a gap is often a false metal, whose couplings can be far from the real crystal's.", "In this calculation it is a metal.", "All of one atom's couplings add up to: Ni +53.7, Ru +87.8 meV. In such a sum each counts as positive where it favours this order. The model fades them out between 12 and 24 Å, and each sum is of the faded ones, though the chief couplings are given whole. In the model, parallel spins lie 57 meV per spin above this order, with the structure held.", "Cooled in UppASD, the model ends in a spiral or canted state, 0.14 meV per spin below this order. That gain is 0.4% of the cooled state's energy. In that state the Ni–Ru pairs at 3.61 Å that are opposed in this order have a mean cosine of −0.90, and the Ni–Ni pairs at 7.14 Å that are parallel in this order have a mean cosine of +0.63.", "In a classical Monte Carlo (UppASD) the cooled state orders at 136 K, against 260 K in mean field. Since that state isn't the collinear order that was calculated, only the mean-field figure, which is nearly the same for both, is given as a value. Pairs with the small moments of Ru carry 57% of the couplings. Such moments change their size as they turn, which the model leaves out, so the temperatures are rough. In a ferrimagnet the Curie–Weiss temperature describes only the susceptibility far above the transition, and says little about the transition itself.", "The response is on a k-mesh of 864 points, with a smearing of 0.1 eV.", "A metal's distant couplings converge slowly. In our test on 142 metals of up to 16 atoms, by the force theorem, a k-mesh 1.5 times as fine, with the couplings faded out by 36 Å, changed the mean-field temperature by a median 1%. It changed those stiffnesses and magnon speeds that we would give as values by a median 3%, and one in ten by over 14%, and it reversed the order's stability against small turns in 9 of the metals.", "The remaining notes are on the crystal's structure and ground state.", "The magnetic order is undecided, since the lowest states are too close to rank with confidence.", "The crystal comes out as a metal with its U, which suits insulators: a U favours moments, and an order of charges or orbitals that would open a gap can be missed.", "Spin–orbit coupling takes the ground state's density of states at the Fermi level from 0.18 to 0.22 per eV per atom."]}, "run_times": {"this_property": ["r²SCAN single point (12 atoms, 108 k-points, spin-polarised, light settings): 29 s on 4 vCPUs (Intel Xeon).", "r²SCAN single point with exchange couplings (12 atoms, 864 k-points, spin-polarised): 7.3 min on 8 vCPUs (Intel Xeon).", "UppASD, classical Heisenberg Monte Carlo temperature scan with the model's ground state (3 spins and 1,901 couplings per cell, supercells of some thousands of spins): 17 min on 2 vCPUs (AMD EPYC).", "Together these used 95 vCPU-minutes."]}}